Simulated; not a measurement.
{"formula": "NiAl2O4", "space_group": "Imma", "property": "core-level shift in X-ray photoemission", "of": {"line": "O 1s", "reference": "IrO₂, in space group 136"}, "method": {"name": "r²SCAN without a U or spin–orbit coupling, with a core electron taken out of one atom in a supercell of 112 atoms, and the valence electrons relaxed (ΔSCF). Our own script subtracts the reference crystal's result", "program": "VASP 6.6.1, with our DFT code and pydefect 0.10.1 for a charged supercell's images", "known_error": "Our only tests on magnets were ten lines of Fe, Co, Ni, NiO, Co₃Sn₂S₂, CuBi₂O₄ and VN (to which r²SCAN gives moments), of which divalent Cu's lay 1.5 eV below the measured one, and the others from 0.7 below to 0.4 above, while in ionic oxides without moments most lines were about 1 eV too high."}, "notes": ["The spins were started in the crystal's antiferromagnetic order, but without its U. The reference, IrO₂, is calculated with no moments allowed, so any shift includes what the moments themselves do.", "The hole leaves the supercell charged. The screening part includes a correction of +0.56 eV for its periodic images, with the electrons' permittivity of 3.6 to 3.7 that our DFT code gives in PBEsol+U.", "Counted from the valence band's top, as the known error's measurements of such crystals are too, a shift tells as much of that top as of the atom's charge. Counted from the Fermi level, as most spectra are, the line would lie higher by up to that top's real distance from the conduction band. The top is r²SCAN's, whose error differs between kinds of state, so a small shift between two crystals with unlike tops may be the functional's.", "The sites of O are numbered as the structure lists them, and a value without a site is the mean over its atoms.", "A positive shift is a higher binding energy than the reference's. The initial-state part is from the level's depth in the ground state, and the screening part is positive where the hole is screened less well than in the reference. Satellites, vibrations and surfaces are left out.", "The level's depth is from the crystal's own cell, and the screening part from two runs of the supercell with the same settings, with the hole and without. There the hole's atom is a species of its own, and the others may have softer PAW files.", "The reference was calculated at its measured structure.", "The remaining notes are on the crystal's structure and ground state.", "In our tests on oxides of divalent Mn or Ni, the gap in r²SCAN with a U was mostly too narrow, by up to 1.8 eV.", "r²SCAN+U can choose the wrong magnetic order, or give one to a crystal that really has none."], "caution": "The crystal's structure or ground state is in some doubt; see the notes after the results.", "structure": {"cell": {"a": 5.693, "b": 5.859, "c": 7.938}, "sites": [["Ni", "4e", 0, 0.25, 0.634], ["Al", "4a", 0, 0, 0], ["Al", "4c", 0.25, 0.25, 0.25], ["O", "8h", 0, 0.0357, 0.2382], ["O", "8i", 0.2213, 0.25, 0.0096]], "relaxed_in": "r²SCAN+U (U = 2.4 eV on Ni)", "starting_structure": "a calculated one from the Materials Project"}, "values": {"binding_energy_from_the_valence_band_top_eV": 530.29, "binding_energy_shift_eV": 0.29, "initial_state_part_eV": -1.99, "screening_part_eV": 2.28, "binding_energy_from_the_valence_band_top_by_site_eV": {"O1": 530.3, "O2": 530.28}, "binding_energy_shift_by_site_eV": {"O1": 0.3, "O2": 0.28}, "initial_state_part_by_site_eV": {"O1": -1.99, "O2": -1.98}, "screening_part_by_site_eV": {"O1": 2.29, "O2": 2.26}, "counted_from": "the valence band's top", "reference_counted_from": "the Fermi level"}, "ground_state": {"method": "r²SCAN+U", "program": "our DFT code", "energy_above_hull_meV_per_atom": 61, "magnetic_order": "antiferromagnetic"}, "notes_on_the_results": {"notes": ["The remaining notes are on the crystal's structure and ground state.", "The crystal's relaxation began in space group Fd-3m with 14 atoms in the primitive cell, and didn't keep that symmetry.", "The crystal lies 61 meV per atom above another structure of this formula, one from OQMD in space group P4_122."]}, "run_times": {"this_property": ["Our DFT code, PBEsol+U DFPT permittivity and Born charges with their ground state (28 atoms, 72 k-points, spin-polarised): 5.0 min on 16 vCPUs (AMD EPYC).", "pydefect, image-charge correction: 1 s on 4 vCPUs (Intel Xeon).", "Its runs, timed or not, include those on its reference."]}}